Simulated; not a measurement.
{"formula": "AgBr", "space_group": "Fm-3m", "property": "the elastic constants, and the bulk, shear and Young's moduli, in HSE06+D3", "method": {"name": "small strains in HSE06, starting from the crystal as relaxed in HSE06+D3", "program": "dft", "run_in": "HSE06+D3", "as_run": ["The DFT code strained the relaxed crystal in HSE06+D3. Its stresses are corrected for a coarse k-mesh by runs of r²SCAN+rVV10."], "in_general": "The crystal is relaxed in HSE06, with D3 dispersion if its ground state is in HSE06+D3 or has layers, chains or molecules, and strained slightly along each independent direction, in its magnetic order. Each cell's atoms are relaxed on a coarse k-mesh, and r²SCAN's change of stress on a fine one corrects for that, except in magnetic, correlated or nearly gapless insulators. The moduli are Hill's means at 0 K. The DFT code relaxes the crystal and each strained cell's atoms, and gives the stresses. Our own scripts combine them and fit the constants."}, "notes": ["The DFT code strained the relaxed crystal in HSE06+D3. Its stresses are corrected for a coarse k-mesh by runs of r²SCAN+rVV10."], "structure": {"cell": {"a": 5.705}, "sites": [["Ag", "4a", 0, 0, 0], ["Br", "4b", 0.5, 0.5, 0.5]], "relaxed_in": "HSE06+D3", "starting_structure": "a measured one from the Crystallography Open Database"}, "values": {"bulk_modulus_in_HSE06+D3_in_GPa": 48, "shear_modulus_in_HSE06+D3_in_GPa": 12, "Young's_modulus_in_HSE06+D3_in_GPa": 32}, "notes_on_the_results": {"notes": ["Elastic constants in GPa (atoms relaxed under strains of about 1%): C₁₁ = 76.7, C₁₂ = 33.9, C₄₄ = 7.4.", "A polycrystal, by Hill's mean: bulk modulus 48.2 GPa, shear modulus 11.5 GPa, Young's modulus 32.0 GPa, Poisson's ratio 0.39.", "Held at the hybrid's lattice and not its own, and with its atoms relaxed, r²SCAN+rVV10 gives a bulk modulus of 54.5 GPa and a shear modulus of 11.1 GPa."]}, "run_times": {"this_calculation": ["r²SCAN+rVV10 relaxation in a fixed cell for the elastic constants, 3 runs (2 atoms, 7×7×7 k-mesh, 1 step): 4 to 6 s each on 4 vCPUs (Intel Xeon), summing to 16 s.", "HSE06+D3 relaxation in a fixed cell for the elastic constants, 2 runs (2 atoms, 5×5×5 k-mesh, 1 step): 10 to 13 s each on 16 vCPUs (Intel Xeon).", "r²SCAN+rVV10 single point for the elastic constants, 4 runs (2 atoms): from 2 s (5×5×5 k-mesh) to 3 s (7×7×7 k-mesh) on 4 vCPUs (Intel Xeon), summing to 10 s.", "Together these used 7.9 vCPU-minutes."]}}